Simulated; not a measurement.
{"material": "amorphous Si₇₄B₂₆ oxynitride with 68% N", "family": "silicate glasses and oxynitrides", "design": {"base": "Si", "second": "B", "second_percent": 26, "third": null, "third_percent": 0, "fourth": null, "fourth_percent": 0, "nitrogen": 68}, "nominal_atomic_percent": {"B": 10.85, "N": 39.61, "O": 18.64, "Si": 30.89}, "method": "One cell of this glass, which learned potentials quenched from the melt and DFT then relaxed. One cell's values scatter about the glass's. Springs kept the hot anions from pairing. So fast a quench leaves more disorder than a real glass has, and the composition may really crystallise or unmix. VASP then calculated the cells in r²SCAN+rVV10 at one k-point, without spin. A cell counts as relaxed if no force is over 0.15 eV/Å. A learned potential proposes how the ions follow a strain or a field, and directions in which it slides are pinned. That can leave one cell's modulus a fifth too high. The moduli are Voigt's averages, an upper bound. Neighbours are counted within 1.32 times the cation's usual distance to its three nearest anions, and their means are over the cations. The mean bond length averages each kind of bond's median. The formation energy is from the elements' crystals and molecules, whose runs had their own cutoff and k-meshes, with no correction. The electrons' responses are plain r²SCAN's. The spectrum is of independent electrons on a finer mesh, with the empty bands raised by HSE06's shift. Tauc's line is fitted where α is 30,000 to 200,000 per cm, and no gap is given where it ends well below the cells' lowest transitions. The index is at 633 nm, from ε∞ in a finite field, with that spectrum's dispersion.", "check_against_measurements": {"summary": "Against measurements on dense films and bulk glasses of oxides and oxynitrides, this method's mean error, and its root-mean-square error in a change, were: density 1% low and 5% (45 cases); Young's modulus 18% low and 21% (29 cases); index 1% high and 3% (34 cases); dielectric constant κ 3% low and 37% (76 cases); Tauc gap 13% low and 23% (31 cases, and 1 with no value). Over amorphous materials of all sorts, they were 1% high and 2% for 50 bond lengths, and 1% high and 13% for 53 coordination numbers. No formation energy or thermal conductivity was compared.", "properties": {"density": {"bar": "met", "least_change_taken_as_resolved": "12%"}, "Young's modulus": {"bar": "missed, with an error in a change of 21% (23% among films), against a bar of 11% and 64% for predicting no change", "least_change_taken_as_resolved": "26%"}, "refractive index": {"bar": "missed, with an error in a change of 4.1% among films, against a bar of 3.5% and 19% for predicting no change", "least_change_taken_as_resolved": "7%"}, "dielectric constant κ": {"bar": "missed, with an error in a change of 37% (45% among films), against a bar of 15% and 90% for predicting no change", "least_change_taken_as_resolved": "57%"}, "Tauc gap": {"bar": "missed, with an error in a change of 23%, against a bar of 9% and 39% for predicting no change", "least_change_taken_as_resolved": "26%"}, "mean bond length": {"bar": "missed, with an error in a change of 2.7% among films, against a bar of 2% and 22% for predicting no change", "least_change_taken_as_resolved": "4%"}, "mean coordination number": {"bar": "missed, with an error in a change of 13% (15% among films), against a bar of 10% and 69% for predicting no change", "least_change_taken_as_resolved": "17%"}}}, "caution": "Some of these results are doubtful; see the notes after them.", "atoms_in_the_cell": {"B": 11, "N": 39, "O": 18, "Si": 30}, "density_g_per_cm3": 2.878, "youngs_modulus_gpa": 197.349, "mean_coordination": 3.732, "mean_bond_length_angstrom": 1.653, "formation_energy_ev_per_atom": -1.525, "static_dielectric_constant": 7.21, "refractive_index": 1.903, "tauc_gap_ev": 4.843, "bulk_modulus_gpa": 135.577, "shear_modulus_gpa": 78.475, "electronic_dielectric_constant": 3.536, "hse06_gap_between_levels_at_gamma_ev": 4.755, "failures": [], "structure_from_the_learned_potential": {"cubic_cell_side_angstrom": 10.123, "positions_angstrom": {"B": [[0.838, 2.343, 5.598], [4.53, 9.121, 4.787], [1.95, 5.565, 2.452], [9.325, 2.134, 0.977], [5.31, 3.817, 4.582], [6.738, 8.38, 10.06], [4.397, 2.214, 0.481], [5.903, 2.101, 2.675], [5.653, 9.831, 7.962], [7.877, 0.597, 3.431], [7.079, 5.898, 2.495]], "N": [[8.423, 6.453, 8.176], [5.557, 3.206, 5.894], [2.366, 5.935, 5.182], [8.59, 9.934, 2.475], [0.409, 8.958, 0.945], [4.324, 9.328, 8.267], [3.007, 6.793, 7.835], [8.36, 1.165, 0.432], [5.941, 5.203, 1.905], [6.355, 0.538, 8.932], [9.418, 6.256, 0.988], [4.436, 7.453, 2.474], [3.018, 8.129, 0.043], [1.613, 9.965, 8.589], [6.016, 5.575, 7.051], [8.321, 10.11, 4.762], [6.166, 9.247, 1.014], [5.275, 5.278, 4.41], [0.572, 3.512, 5.136], [0.659, 5.119, 7.321], [3.154, 1.614, 10.039], [8.221, 5.323, 3.194], [0.682, 1.782, 1.105], [0.925, 0.048, 3.727], [5.948, 7.552, 9.169], [6.53, 9.905, 6.767], [3.581, 0.135, 4.747], [0.663, 7.251, 9.044], [4.675, 3.479, 10.091], [5.788, 9.32, 4.004], [7.261, 7.367, 5.239], [8.196, 8.443, 10.007], [1.799, 6.966, 2.17], [9.631, 7.725, 3.481], [5.5, 1.696, 1.353], [1.968, 4.424, 9.687], [4.461, 7.812, 5.555], [4.989, 2.817, 3.536], [1.075, 1.085, 6.161]], "O": [[7.024, 7.273, 2.568], [2.61, 1.904, 2.854], [8.955, 3.444, 1.265], [3.775, 1.498, 7.462], [6.876, 4.98, 9.489], [4.377, 5.757, 9.72], [1.867, 8.554, 5.901], [2.783, 9.661, 2.035], [3.141, 2.71, 5.298], [7.229, 2.595, 7.703], [9.646, 6.11, 5.465], [8.221, 4.375, 6.393], [9.053, 0.581, 7.772], [0.816, 4.768, 2.573], [3.628, 4.05, 7.6], [0.769, 2.322, 8.58], [3.206, 4.998, 2.502], [7.114, 1.697, 3.224]], "Si": [[0.203, 7.452, 1.92], [6.752, 3.907, 6.844], [1.453, 8.626, 9.648], [2.872, 7.22, 6.105], [1.899, 9.991, 5.17], [9.412, 4.841, 1.983], [8.952, 9.69, 0.839], [3.681, 1.81, 4.044], [5.611, 4.83, 0.338], [1.644, 0.727, 2.265], [9.181, 7.063, 9.585], [5.725, 6.517, 5.585], [6.589, 0.729, 0.464], [1.623, 2.609, 9.954], [3.036, 8.076, 1.737], [9.549, 9.396, 3.767], [6.996, 9.152, 5.28], [8.584, 6.651, 4.29], [3.259, 0.495, 8.651], [7.475, 0.982, 7.707], [1.101, 5.026, 5.619], [6.749, 6.246, 8.413], [3.569, 4.394, 9.177], [0.52, 0.911, 7.794], [4.124, 7.703, 8.923], [4.587, 5.756, 2.873], [9.186, 5.528, 6.985], [5.854, 8.445, 2.51], [1.574, 5.902, 8.495], [4.042, 2.837, 6.63]]}}, "structure_relaxed_by_dft": {"cubic_cell_side_angstrom": 10.119, "positions_angstrom": {"B": [[0.82, 2.333, 5.588], [4.532, 9.123, 4.785], [1.951, 5.571, 2.474], [9.319, 2.132, 0.972], [5.316, 3.816, 4.581], [6.736, 8.38, 10.043], [4.395, 2.211, 0.48], [5.909, 2.113, 2.669], [5.636, 9.824, 7.956], [7.885, 0.621, 3.427], [7.078, 5.894, 2.495]], "N": [[8.423, 6.446, 8.173], [5.554, 3.201, 5.894], [2.368, 5.926, 5.164], [8.61, 9.955, 2.474], [0.404, 8.944, 0.941], [4.31, 9.321, 8.26], [3.004, 6.785, 7.822], [8.355, 1.168, 0.422], [5.937, 5.205, 1.909], [6.345, 0.533, 8.93], [9.416, 6.251, 0.996], [4.434, 7.453, 2.478], [3.014, 8.117, 0.044], [1.602, 9.956, 8.583], [6.01, 5.57, 7.05], [8.324, 10.112, 4.765], [6.173, 9.237, 1.012], [5.279, 5.282, 4.417], [0.558, 3.502, 5.123], [0.658, 5.107, 7.313], [3.151, 1.615, 10.031], [8.219, 5.323, 3.2], [0.679, 1.785, 1.111], [0.932, 0.061, 3.729], [5.942, 7.557, 9.15], [6.527, 9.896, 6.767], [3.587, 0.143, 4.742], [0.664, 7.235, 9.041], [4.68, 3.474, 10.087], [5.791, 9.31, 4.004], [7.268, 7.364, 5.251], [8.195, 8.435, 10.001], [1.8, 6.97, 2.184], [9.624, 7.732, 3.49], [5.492, 1.691, 1.358], [1.966, 4.421, 9.677], [4.462, 7.813, 5.558], [4.999, 2.823, 3.536], [1.073, 1.083, 6.165]], "O": [[7.021, 7.271, 2.569], [2.629, 1.912, 2.836], [8.961, 3.45, 1.251], [3.769, 1.498, 7.458], [6.879, 4.982, 9.492], [4.375, 5.757, 9.718], [1.865, 8.55, 5.889], [2.78, 9.665, 2.026], [3.135, 2.716, 5.291], [7.231, 2.598, 7.709], [9.65, 6.101, 5.459], [8.206, 4.386, 6.375], [9.041, 0.576, 7.774], [0.808, 4.784, 2.6], [3.634, 4.048, 7.597], [0.76, 2.316, 8.583], [3.207, 4.995, 2.501], [7.133, 1.725, 3.212]], "Si": [[0.203, 7.451, 1.933], [6.745, 3.906, 6.844], [1.449, 8.614, 9.643], [2.871, 7.211, 6.094], [1.908, 9.995, 5.167], [9.404, 4.835, 1.996], [8.947, 9.686, 0.838], [3.691, 1.816, 4.037], [5.611, 4.824, 0.345], [1.646, 0.739, 2.267], [9.18, 7.053, 9.589], [5.722, 6.518, 5.589], [6.583, 0.729, 0.466], [1.622, 2.613, 9.954], [3.036, 8.078, 1.737], [9.55, 9.404, 3.767], [7.003, 9.15, 5.279], [8.582, 6.651, 4.293], [3.25, 0.493, 8.646], [7.46, 0.977, 7.708], [1.11, 5.005, 5.615], [6.747, 6.239, 8.409], [3.57, 4.387, 9.176], [0.512, 0.909, 7.791], [4.113, 7.69, 8.914], [4.585, 5.755, 2.883], [9.184, 5.522, 6.98], [5.853, 8.445, 2.508], [1.574, 5.888, 8.49], [4.041, 2.833, 6.622]]}}, "notes_on_the_results": {"known_limit": "Over the 6 cells of amorphous Si₇₄B₂₆ oxynitride with 68% N, 6 of the 64 B atoms have only two neighbours. The learned potential's fast quench often leaves such atoms, so boron's coordination here, and the properties that depend on it, needn't be a real glass's."}, "run_times": ["melt and quench on the learned potential PET-MAD-S 1.6 (with VASP's single points, to correct its pressure), 6 runs (96 to 103 atoms): 6,808 to 9,108 s each on 4 vCPUs (AMD EPYC).", "r²SCAN+rVV10 relaxation in VASP, 6 runs (96 to 103 atoms): 149 to 1,116 s each on 16 vCPUs (AMD EPYC, Intel Xeon).", "r²SCAN response to a field in VASP, 4 runs (96 to 103 atoms): 939 to 1,184 s each on 16 vCPUs (AMD EPYC).", "r²SCAN+rVV10 force constants in VASP, 4 runs (96 to 103 atoms): 453 to 529 s each on 16 vCPUs (AMD EPYC, Intel Xeon).", "r²SCAN+rVV10 elastic constants in VASP, 6 runs (96 to 103 atoms): 431 to 1,840 s each on 16 vCPUs (AMD EPYC, Intel Xeon).", "HSE06 levels in VASP, 4 runs (96 to 103 atoms): 59 to 147 s each on 16 vCPUs (AMD EPYC, Intel Xeon).", "r²SCAN optical spectrum in VASP, 4 runs (96 to 103 atoms): 462 to 600 s each on 16 vCPUs (AMD EPYC)."]}